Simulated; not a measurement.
{"formula": "MgNiAu2", "space_group": "P4/mmm", "property": "relaxed structure and formation energy", "method": {"name": "r²SCAN", "program": "our DFT code", "known_error": "On alloys and other crystals with few anions or none in our tests, it missed measured formation enthalpies by 0.05 eV per atom and volumes by 1.5% on average. Its competing phases and elements may have used any of our builds. Put on one zero, their energies agreed within 0.13 meV per atom in nine of ten, but about one magnetic run in fifty ended in another state."}, "notes": ["A learned potential took the relaxation's first steps, and DFT finished it. No distortion of lower symmetry was looked for, except any that an order of spins or orbitals brings, so the crystal may be unstable against one.", "The values with spin–orbit coupling rest on a further run, with no atom moved. All the others leave it out. In our tests on six compounds, our DFT code and VASP differed by 0.01 eV per atom on average in the coupling's effect on the formation energy.", "The hull is built from a list of measured and predicted phases of these elements, in the same method. Most of those were relaxed by a learned potential and then loosely by DFT, which in a few left the potential's cell as it was.", "In our tests the cohesive energies of 22 transition metals missed by 0.4 eV per atom on average, and a compound carries its elements' errors in proportion.", "The states at the Fermi level are averaged over about 0.1 eV.", "The formation energy is relative to hcp Mg, ferromagnetic fcc Ni and fcc Au."], "values": {"formation_energy_eV_per_atom": -0.306, "energy_above_hull_meV_per_atom": 52, "cohesive_energy_eV_per_atom": 3.61, "band_gap_eV": 0.0, "states_at_fermi_level_per_eV_per_atom": 0.24, "unenhanced_sommerfeld_coefficient_mJ_per_K2_per_mol_of_atoms": 0.56, "density_g_per_cm3": 12.99, "volume_Å3_per_atom": 15.25, "magnetic_order": "none", "formation_energy_with_spin_orbit_eV_per_atom": -0.325, "band_gap_with_spin_orbit_eV": 0.0, "states_at_fermi_level_with_spin_orbit_per_eV_per_atom": 0.25, "dimensions_of_bonding": 3, "is_polar": false, "nearest_neighbours_Å": {"Mg–Au": 2.75, "Ni–Au": 2.75}, "neighbours": {"Mg": "8 Au at 2.75 Å and 4 Ni at 2.85 Å [cuboctahedron]", "Ni": "8 Au at 2.75 Å and 4 Mg at 2.85 Å [cuboctahedron]", "Au": "4 Mg at 2.75 Å, 4 Ni at 2.75 Å and 4 Au at 2.85 Å [cuboctahedron]"}, "shortest_distances_of_other_pairs_Å": {"Mg–Mg": 3.75, "Ni–Ni": 3.75}, "lowest_mixture_of_other_formulas": [{"formula": "Mg2Au3", "space_group": "I4/mmm", "share_of_atoms": 0.417, "formation_energy_eV_per_atom": -0.533, "structure_is_from": "Alexandria"}, {"formula": "MgAu3", "space_group": "Cmcm", "share_of_atoms": 0.333, "formation_energy_eV_per_atom": -0.408, "structure_is_from": "the Materials Project"}, {"formula": "Ni", "share_of_atoms": 0.25}], "energy_above_that_mixture_meV_per_atom": 52}, "structure": {"cell": {"a": 4.03, "c": 3.755}, "sites": [["Mg", "1a", 0, 0, 0], ["Ni", "1c", 0.5, 0.5, 0], ["Au", "2e", 0, 0.5, 0.5]], "relaxed_in": "r²SCAN", "before_relaxation": {"source": "a calculated one from the Alexandria database", "space_group": "P4/mmm", "cell": {"a": 4.083, "c": 3.799}, "sites": [["Mg", "1a", 0, 0, 0], ["Ni", "1c", 0.5, 0.5, 0], ["Au", "2e", 0, 0.5, 0.5]]}}, "notes_on_the_results": {"notes": ["Another structure of this formula, one built by analogy in space group Fm-3m, lies 53 meV per atom above the crystal.", "No lower state came from starting with parallel or opposed spins.", "Its electrons could fill whole bands, but these overlap the next by at least 1.70 eV."]}, "run_times": {"relaxation_and_ground_state": ["The learned potential PET-OMat, first guess at the structure, which DFT may not use (4 atoms): 7 s on 4 vCPUs (AMD EPYC).", "Our DFT code, r²SCAN single point, 12 runs: from 5 s (4 atoms, 500 k-points, light settings) to 19 s (8 atoms, 252 k-points, spin-polarised, light settings) on 4 vCPUs (AMD EPYC), summing to 1.9 min.", "Our DFT code, r²SCAN relaxation (4 atoms, 588 k-points, 6 steps): 12 s on 4 vCPUs (AMD EPYC).", "Our DFT code, r²SCAN relaxation (4 atoms, 3,528 k-points, 5 steps): 13 s on 16 vCPUs (AMD EPYC).", "Our DFT code, r²SCAN single point with band energies (4 atoms, 686 k-points, bands at 295 k-points): 9 s on 4 vCPUs (AMD EPYC).", "Our DFT code, r²SCAN single point with density of states (4 atoms, 2,304 k-points): 17 s on 4 vCPUs (AMD EPYC).", "Our DFT code, r²SCAN+SOC single point with density of states (4 atoms, 2,304 k-points): 17 s on 16 vCPUs (AMD EPYC).", "Together these used 19 vCPU-minutes."]}}